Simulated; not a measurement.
{"formula": "TiFe2", "space_group": "P6_3/mmc", "property": "magnetic ground state among collinear orders", "method": {"name": "r²SCAN", "program": "dft", "known_error": "On metals of V to Ni other than oxides and halides in our tests, it told rightly whether a magnet has a net moment or is an antiferromagnet in 82 of 96, made strong magnets' net moments 14% too large on average, and gave moments to 13 of 22 that have no magnetic order. Its competing phases and elements may have used one too. Put on one zero, their energies agreed within 0.13 meV per atom in nine of ten, but about one magnetic run in fifty ended in another state."}, "notes": ["The moments are spins alone, and a site's is that within a sphere whose radius is about 0.4 of its atom's shortest bond.", "A label such as Fe1 counts that element's sites, in the structure's order.", "Moments that are too large can reverse the polarisation's sign, as they do in iron.", "A real form can lie above another if it is made at high pressure or temperature. DFT can also misrank two forms, as r²SCAN puts rutile above anatase, and hcp Co above bcc.", "r²SCAN puts the magnetic metals Cr, Fe and Co too low in energy beside many of their compounds, so one that has been made can seem unstable, most of all where that element is among its competing phases.", "In our tests r²SCAN made most magnetic metals' net moments too large, a few by over half. A weak moment can be several times too large, and even a large one may not be real."], "caution": "Some of these results are doubtful; see the notes after them.", "structure": {"cell": {"a": 4.844, "c": 7.852}, "sites": [["Ti", "4f", "1/3", "2/3", 0.0604], ["Fe", "2a", 0, 0, 0], ["Fe", "6h", 0.8311, 0.6622, 0.25]], "relaxed_in": "r²SCAN", "starting_structure": "a measured one from the Crystallography Open Database"}, "values": {"magnetic_order": "ferrimagnetic", "kind_of_order_is_decided_in_this_method": true, "net_moment_μB_per_formula_unit": 3.42, "magnetisation_T": 1.0, "site_moments_μB": {"Ti": -1.03, "Fe1": 2.56, "Fe2": 2.5}, "spin_polarisation_at_fermi_level_percent": -11, "list_of_orders": [{"order": "the ground state's order (spins opposed in none of the Fe2–Fe2 pairs at 2.39 Å, none of the Fe1–Fe2 pairs at 2.42 Å, all of the Fe2–Ti pairs at 2.80 Å and all of the Fe1–Ti pairs at 2.84 Å)", "energy_meV_per_magnetic_atom": 0}, {"order": "spins opposed in none of the Fe2–Fe2 pairs at 2.39 Å, half of the Fe1–Fe2 pairs at 2.42 Å, none of the Fe2–Ti pairs at 2.80 Å and all of the Fe1–Ti pairs at 2.84 Å (0.7 μB on only half of the Ti)", "energy_meV_per_magnetic_atom": 146}, {"order": "spins opposed in 1/3 of the Fe2–Fe2 pairs at 2.39 Å, 1/6 of the Fe1–Fe2 pairs at 2.42 Å, 5/6 of the Fe2–Ti pairs at 2.80 Å and all of the Fe1–Ti pairs at 2.84 Å", "energy_meV_per_magnetic_atom": 156}]}, "measured": ["The measured magnetic order is antiferromagnetic, collinear (quoted by Köble, thesis, 2001).", "The measured ordered moment of its Fe atoms is 1.4 μB, the largest, on the 6h site, at 4 K (quoted by Köble, thesis, 2001).", "A real order can be non-collinear, or repeat over a longer distance than any of the few arrangements that are calculated.", "An ordered moment that is measured by neutrons includes the orbital part, and in an antiferromagnet is lowered by zero-point fluctuations of the spins, while a calculated one is the spin within a sphere."], "ground_state": {"method": "r²SCAN", "program": "dft", "energy_above_hull_meV_per_atom": 7}, "notes_on_the_results": {"notes": ["By their coarse meshes of k-points, the list's energies can be several meV off.", "The polarisation is averaged over about 0.1 eV, and is negative since it favours the minority spin.", "The crystal lies 7 meV per atom above another structure of this formula, one built by analogy in space group Fd-3m.", "This is the lowest state found from 49 collinear starts. The list's distances and energies, per Fe, are from rougher runs with fewer k-points, on the structure relaxed from parallel spins. Some spins of a parallel start turned over by themselves, so there is no relaxed parallel state to compare with. The list leaves out further states, from +158 up."]}}